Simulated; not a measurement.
{"formula": "CsErZnTe3", "space_group": "Cmcm", "property": "relaxed structure and ground state", "method": {"name": "r²SCAN+D3", "program": "our DFT code", "in_general": "The crystal is relaxed with density functional theory in our DFT code, a plane-wave PAW code, using r²SCAN+D3, with spin. That is r²SCAN, a meta-GGA functional, with the D3(BJ) correction for dispersion forces. DFT starts from a learned potential's guess (PET-MAD or PET-OMat) where that lies near the starting structure, and from the starting structure too where the guess goes far. A few collinear magnetic orders are tried wherever a moment survives, and the relaxation keeps the starting symmetry unless such an order lowers it. All this is at 0 K, for perfectly ordered crystals, without zero-point energy, spin–orbit coupling or a Hubbard U. D3 adds an attraction between pairs of atoms, whose strength goes by their elements and their numbers of neighbours. It is used with Becke–Johnson damping and without its three-body term. D4 has one, but its pair terms differ too, since they depend on charges and have other fitted numbers. In the binding between layers, chains or molecules, that difference outweighed the triples in about half of 38 crystals that we compared. For some elements the pairs' strength can change abruptly with the number of neighbours, which put steps of up to 75 meV per atom in the energies of their measured crystals as we scaled the cells. Such steps turned up with Cr, Mn, Fe, Co, Ni, Ge, Mo, Tc, Ru, Pd, In, Sn, W, Re, Tl and Pb, though seldom with some of them.", "caveats": ["Holding 4f in the core leaves false steps in formation energy. Beyond La's own error against measurement, our sesquioxides in plain r²SCAN are bound too weakly by 0.4 eV for each Pr, 0.25 for Nd and 0.1 for Sm, and too strongly by up to 0.1 for Tb to Er and 0.2 for Tm.", "The steps are smaller in alloys. The energy above competing phases mostly cancels these steps. A frozen 4f shell overstates the lanthanides' contraction. In our r²SCAN tests against measured cells, insulators' volumes were typically 2% too large with Pr or Nd and 1 to 2% too small with Dy to Tm, against 0.5% too large with Y, La or Lu.", "Spin–orbit coupling, which is left out, may narrow this gap. In our tests on 257 tellurides, pooled over methods from PBE and r²SCAN to hybrids and G₀W₀, it took 0.2 eV off the gap in the median, and up to 0.6.", "Our PAW files hold the 4f electrons of Er in the core, as those of a trivalent ion, so its 4f moments and levels are left out unless a method treats that shell by name."]}, "notes": ["Er is calculated as trivalent, with its 4f electrons held in the core, so their moment and levels are left out. Its PAW file is pslibrary's, regenerated by Quantum ESPRESSO 7.5's atomic code with an added f projector that was set by agreement with VASP.", "Holding 4f in the core leaves false steps in formation energy. Beyond La's own error against measurement, our sesquioxides in plain r²SCAN are bound too weakly by 0.4 eV for each Pr, 0.25 for Nd and 0.1 for Sm, and too strongly by up to 0.1 for Tb to Er and 0.2 for Tm. Gd's and Lu's, with 4f in the valence, are 0.15 and 0.2 too weak on that scale. The steps are smaller in alloys. The energy above competing phases mostly cancels these steps. A frozen 4f shell overstates the lanthanides' contraction. In our r²SCAN tests against measured cells, insulators' volumes were typically 2% too large with Pr or Nd and 1 to 2% too small with Dy to Tm, against 0.5% too large with Y, La or Lu."], "structure": {"cell": {"a": 4.355, "b": 16.809, "c": 11.544}, "sites": [["Cs", "4c", 0, 0.2551, 0.25], ["Er", "4a", 0, 0, 0], ["Zn", "4c", 0, 0.5397, 0.25], ["Te", "4c", 0, 0.9418, 0.25], ["Te", "8f", 0, 0.3785, 0.5559]], "relaxed_in": "r²SCAN+D3", "starting_structure": "a measured one from the Crystallography Open Database", "before_relaxation": {"space_group": "Cmcm", "cell": {"a": 4.36, "b": 16.706, "c": 11.534}, "sites": [["Cs", "4c", 0, 0.2552, 0.25], ["Er", "4a", 0, 0, 0], ["Zn", "4c", 0, 0.5398, 0.25], ["Te", "4c", 0, 0.9412, 0.25], ["Te", "8f", 0, 0.3779, 0.5552]]}}, "values": {"volume_Å3_per_atom": 35.21, "density_g_per_cm3": 5.88, "formation_energy_eV_per_atom": -1.292, "band_gap_eV": 1.74, "least_direct_gap_eV": 1.74, "magnetic_order_without_4f_moments": "none"}, "measured": ["Measured at 153 K: a = 4.360 Å, b = 16.706 Å and c = 11.534 Å (Yao et al., Inorganic Chemistry, 2004; COD 4312036). The relaxed volume is 0.6% larger. In the measured cell, the relaxed fractional coordinates put every atom within 0.02 Å of its measured place."], "notes_on_the_results": {"notes": ["Relaxed CsErZnTe₃: space group Cmcm, 12 atoms in the primitive cell, 35.21 Å³ per atom, 5.88 g/cm³", "Neighbours: Cs has 8 Te (2 at 3.82, 4 at 3.85 and 2 at 4.10 Å). Er has 6 Te at 3.05 Å [ErTe₆ octahedron]. Zn has 4 Te (2 at 2.63 and 2 at 2.73 Å) [ZnTe₄ tetrahedron, angles 106 to 117°]. Te1 has 2 Zn at 2.73 Å (106° apart), 2 Er at 3.05 Å and 2 Cs at 3.82 Å. Te2 has 1 Zn at 2.63 Å, 2 Er at 3.05 Å and 3 Cs (2 at 3.85 and 1 at 4.10 Å). The shortest Er–Zn distance is 3.68 Å.", "Formation energy: −1.292 eV per atom, from bcc Cs (space group Im-3m), hcp Er (space group P6_3/mmc, with weak ferromagnetic 5d moments in r²SCAN+D3), hcp Zn (space group P6_3/mmc) and trigonal Te (space group P3_121).", "Magnetism: no moments survive from a start with parallel spins. Er's 4f moment is left out, since its 4f electrons are held in the core.", "Band gap (r²SCAN+D3): 1.74 eV, direct, at Γ. Spin–orbit coupling, which is left out, may narrow this gap. In our tests on 257 tellurides, pooled over methods from PBE and r²SCAN to hybrids and G₀W₀, it took 0.2 eV off the gap in the median, and up to 0.6."]}, "run_times": {"this_calculation": ["Our DFT code, r²SCAN+D3 single point (12 atoms, 24 k-points, spin-polarised): 41 s on 4 vCPUs (Intel Xeon).", "Our DFT code, r²SCAN+D3 relaxation (12 atoms, 24 k-points, 6 steps): 19 s on 4 vCPUs (AMD EPYC).", "Our DFT code, r²SCAN+D3 relaxation (12 atoms, 120 k-points, 3 steps): 19 s on 16 vCPUs (AMD EPYC).", "Our DFT code, r²SCAN+D3 single point with band energies (12 atoms, 24 k-points, bands at 48 k-points): 11 s on 16 vCPUs (AMD EPYC).", "Our DFT code, r²SCAN+D3 single point with band energies (12 atoms, 24 k-points, bands at 4 k-points): 9 s on 4 vCPUs (AMD EPYC).", "s-dftd3, D3 dispersion energies at several volumes (12 atoms): 1 s on 4 vCPUs (Intel Xeon).", "Together these used 13 vCPU-minutes."]}}